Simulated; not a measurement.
{"formula": "ZrCuGeAs", "space_group": "P4/nmm", "property": "plasma frequency and Fermi velocity", "method": {"name": "r²SCAN", "program": "The DFT code and BoltzTraP2 26.3.1", "known_error": "In our tests on 28 metals, its plasma frequencies missed the measured ones by 13% in the median and were mostly too high, most of all in the magnets Fe and FeSn, at 1.7 and 2.6 times the measured."}, "notes": ["BoltzTraP2 interpolated the bands from 936 irreducible k-points. The sums over the Fermi surface are at 300 K, without spin–orbit coupling. The plasma frequency is Drude's, unscreened. All electrons are taken to have one mean free path λ, which isn't calculated. Correlations that make electrons heavier are left out.", "The remaining notes are on the crystal's structure and ground state.", "A crystal with this formula and space group has been made, but this one began from another, predicted structure, and needn't have the same arrangement of atoms."], "values": {"plasma_frequency_eV": 4.83, "rms_fermi_velocity_1e5_m_per_s": 7.87, "resistivity_times_mean_free_path_1e-16_ohm_m2": 17.7, "lowest_plasma_frequency_eV": 3.32, "highest_plasma_frequency_eV": 5.43, "resistivity_times_mean_free_path_along_best_axis_1e-16_ohm_m2": 14.3, "resistivity_times_mean_free_path_along_worst_axis_1e-16_ohm_m2": 34.0}, "structure": {"origin_choice": 2, "cell": {"a": 3.836, "c": 9.063}, "sites": [["Zr", "2c", 0.25, 0.25, 0.2651], ["Cu", "2a", 0.75, 0.25, 0], ["Ge", "2c", 0.25, 0.25, 0.8305], ["As", "2b", 0.75, 0.25, 0.5]], "relaxed_in": "r²SCAN", "starting_structure": "a calculated one from the Open Quantum Materials Database"}, "ground_state": {"method": "r²SCAN", "program": "dft", "energy_above_hull_meV_per_atom": 76, "magnetic_order": "none"}, "notes_on_the_results": {"notes": ["The plasma frequency is 5.43 eV in the ab plane and 3.32 along c, with a root mean square of 4.83. On their own k-mesh, these sums have 0.24 states per eV and atom at the Fermi level.", "The resistivity times λ is 14.3 × 10⁻¹⁶ Ω m² in the ab plane and 34.0 along c, with a harmonic mean of 17.7.", "The remaining notes are on the crystal's structure and ground state.", "Another structure of this formula, one from the Materials Project in space group P4/nmm too but with its atoms arranged differently, lies 73 meV per atom below the crystal."]}, "run_times": {"this_property": ["r²SCAN single point with band energies, 2 runs (8 atoms, 300 k-points): 15 s (bands at 72 k-points) and 19 s (bands at 147 k-points) on 4 vCPUs (AMD EPYC).", "r²SCAN single point with band energies, 5 runs (8 atoms, 300 k-points): from 10 s (bands at 360 k-points) to 15 s (bands at 936 k-points) on 16 vCPUs (AMD EPYC), summing to 64 s.", "BoltzTraP2, band interpolation and Boltzmann transport, 4 runs (8 atoms, 5 bands): from 11 s (72 irreducible k-points) to 21 s (936 irreducible k-points) on 4 vCPUs (Intel Xeon), summing to 55 s.", "Together these used 23 vCPU-minutes."]}}